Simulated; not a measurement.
{"formula": "ZnSnP2", "space_group": "I-42d", "property": "the elastic constants, and the bulk, shear and Young's moduli", "method": {"name": "small strains, starting from the crystal as relaxed in PBEsol", "program": "our DFT code", "run_in": "PBEsol", "as_run": ["Our DFT code strained the relaxed crystal, in PBEsol."], "in_general": "The cell is strained slightly along each independent direction, its atoms are relaxed, and the elastic constants are read from the stresses, in the ground state's own method and magnetic order. The moduli are Hill's means for a dense polycrystal at 0 K. They say how a perfect crystal gives at first, and nothing of when it yields or breaks. Our DFT code, VASP or ABINIT gives the forces and stresses, and our own scripts fit the constants to them. Outside our DFT code they also relax the atoms, and they correct VASP's stress for its cutoff."}, "notes": ["Our DFT code strained the relaxed crystal, in PBEsol."], "structure": {"cell": {"a": 5.621, "c": 11.281}, "sites": [["Zn", "4a", 0, 0, 0], ["Sn", "4b", 0, 0, 0.5], ["P", "8d", 0.2256, 0.25, 0.125]], "relaxed_in": "PBEsol", "starting_structure": "a calculated one from the Materials Project"}, "values": {"bulk_modulus_in_GPa": 73, "shear_modulus_in_GPa": 41, "Young's_modulus_in_GPa": 103}, "notes_on_the_results": {"notes": ["Elastic constants in GPa (atoms relaxed under strains of about 1%, x along a and y in the plane of a and b): C₁₁ = 108, C₁₂ = 55.1, C₁₃ = 55.0, C₃₃ = 111, C₄₄ = 53.5, C₆₆ = 53.4.", "A polycrystal, by Hill's mean: bulk modulus 73.1 GPa, shear modulus 40.7 GPa, Young's modulus 103 GPa, Poisson's ratio 0.27."]}, "run_times": {"this_calculation": ["Our DFT code, PBEsol relaxation in a fixed cell for the elastic constants, 2 runs (8 atoms, 288 k-points): 14 s (4 steps) and 15 s (5 steps) on 16 vCPUs (AMD EPYC).", "Our DFT code, PBEsol relaxation in a fixed cell for the elastic constants, 2 runs (8 atoms, 288 k-points, 5 steps): 86 s each on 4 vCPUs (Intel Xeon).", "Together these used 19 vCPU-minutes."]}}